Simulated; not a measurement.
{"formula": "RbMnInI4", "space_group": "P2_1/m", "property": "magnetic ordering temperature, exchange couplings and magnons", "method": {"name": "r²SCAN+U+rVV10 (U = 1.7 eV on Mn) fit to collinear orders' energies, with a classical Monte Carlo", "program": "The DFT code and UppASD 6.0.2", "known_error": "On oxides and fluorides with a U it was mostly too low, and came within a quarter of the measured ordering temperature for 7 of 9 in our first test but only 1 of 11 in a second, where it gave 0.1 to 2 times the measured one, and it was far too high for a ferromagnetic iodide."}, "notes": ["These values belong to the calculated collinear order, which may well not be the real one, and another order would have others.", "The couplings are from the energies of collinear orders, with the relaxed crystal held. 15 runs were made, in cells of up to 28 atoms. The k-meshes have 8 to 27 points.", "The model leaves out anisotropy, which can hold a collinear order against a small gain.", "The Curie–Weiss temperature is much rougher than an ordering temperature, and can have the wrong sign where couplings compete.", "A coupling's neighbours are the number of such pairs that an atom of its first site has, on average.", "With the same couplings, quantum spins S would have mean-field and Curie–Weiss temperatures (S + 1)/S times as large as these classical ones.", "With a U the couplings and magnons may still be too strong. Classical spins order too low, which can hide that in the temperature.", "The values leave out spin–orbit coupling.", "The remaining notes are on the crystal's structure and ground state.", "In our tests on five chlorides and bromides, the gap in r²SCAN with a U was up to 1.5 eV too narrow.", "r²SCAN+U+rVV10 can choose the wrong magnetic order, or give one to a crystal that really has none."], "caution": "Some of these results are doubtful; see the notes after them.", "structure": {"cell": {"a": 7.808, "b": 8.002, "c": 9.773, "beta": 108.66}, "sites": [["Rb", "2e", 0.2092, 0.25, 0.0446], ["Mn", "2e", 0.7767, 0.25, 0.2113], ["In", "2e", 0.2548, 0.25, 0.565], ["I", "2e", 0.5697, 0.25, 0.3842], ["I", "2e", 0.6112, 0.25, 0.9219], ["I", "4f", 0.0183, 0.5062, 0.2827]], "relaxed_in": "r²SCAN+U+rVV10 (U = 1.7 eV on Mn)", "starting_structure": "a calculated one from the Alexandria database"}, "values": {"neel_temperature_K": null, "mean_field_temperature_K": null, "curie_weiss_temperature_K": -7.4, "model_keeps_the_order": false, "magnon_bandwidth_meV": null, "mean_spins_with_what_they_induce_μB": {"Mn": 5.0}, "chief_couplings": [{"pair": "Mn–Mn", "distance_Å": 6.35, "neighbours": 2, "spins": "opposed", "J_meV": -0.17}, {"pair": "Mn–Mn", "distance_Å": 6.89, "neighbours": 2, "spins": "opposed", "J_meV": -0.05}, {"pair": "Mn–Mn", "distance_Å": 7.38, "neighbours": 2, "spins": "opposed", "J_meV": -0.2}, {"pair": "Mn–Mn", "distance_Å": 7.81, "neighbours": 2, "spins": "parallel", "J_meV": -0.13}, {"pair": "Mn–Mn", "distance_Å": 8.0, "neighbours": 2, "spins": "parallel", "J_meV": -0.25}, {"pair": "Mn–Mn", "distance_Å": 9.06, "neighbours": 2, "spins": "opposed", "J_meV": -0.16}]}, "ground_state": {"method": "r²SCAN+U+rVV10", "program": "dft", "energy_above_hull_meV_per_atom": 34, "magnetic_order": "antiferromagnetic"}, "notes_on_the_results": {"notes": ["They are fitted to E = −Σ J e·e over pairs of unit vectors, so a positive J favours parallel spins. There are 6 couplings, out to 9.1 Å, which take in those of longer bonds. The fit misses the energies by 0.04 meV per spin, where those energies span 1.4 meV per spin. So large a misfit could hide weak couplings that matter, so the results are rough. One of the orders lies 0.18 meV per spin below the calculated order.", "All of one atom's couplings add up to: Mn +0.40 meV. In such a sum each counts as positive where it favours this order. In the model, parallel spins lie 1.2 meV per spin above this order, with the structure held.", "Cooled in UppASD, the model ends in a spiral or canted state, 0.19 meV per spin below this order. That gain is 49.3% of the cooled state's energy. In that state the Mn–Mn pairs at 7.81 Å that are parallel in this order have a mean cosine of −0.98, and the Mn–Mn pairs at 8.00 Å that are parallel in this order have a mean cosine of −0.96.", "In a classical Monte Carlo (UppASD) the cooled state orders at 1.2 K, against 3.0 K in mean field. Since that state isn't the collinear order that was calculated, neither of its temperatures is given as a value. In one direction the order has next to no stiffness, so the Monte Carlo's figure depends much on the shape of the sample that was simulated, and isn't given as a value."]}, "run_times": {"this_property": ["r²SCAN+U+rVV10 single point, 15 runs (spin-polarised): from 10 s (14 atoms, 3×3×3 k-mesh) to 49 s (28 atoms, 8 k-points) on 16 vCPUs (Intel Xeon), summing to 6.2 min.", "UppASD, classical Heisenberg Monte Carlo temperature scan with the model's ground state (2 spins and 12 couplings per cell, supercells of some thousands of spins): 5.3 min on 16 vCPUs (AMD EPYC).", "Together these used 3.0 vCPU-hours."]}}